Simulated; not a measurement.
{"formula": "C7H7NO6Sr", "space_group": "P-1", "property": "point defect", "of": {"defect": "H vacancy", "site": ["H", "2i", 0.3782, 0.9192, 0.6766]}, "method": {"name": "r²SCAN+rVV10 supercell at one k-point, searched from several starting structures in PBEsol, corrected for its size, and set against HSE06's band edges", "program": "VASP 6.6.1, with our DFT code for the band edges and the permittivity, and pydefect 0.10.1 for the correction"}, "notes": ["Only the nearest neighbours are listed, so longer bonds may be left out.", "The remaining notes are on the crystal's structure and ground state.", "The gap in r²SCAN+rVV10 is typically 20 to 30% too narrow, by our tests."], "caution": "Some of these results are doubtful; see the notes after them.", "values": {"stable_charges": null, "transition_levels": null, "formation_energy_with_fermi_level_at_valence_band_top_eV": null, "formation_energy_with_fermi_level_in_mid_gap_eV": null}, "structure": {"cell": {"a": 7.656, "b": 7.966, "c": 8.036, "alpha": 88.43, "beta": 71.37, "gamma": 72.68}, "sites": [["Sr", "2i", 0.1929, 0.151, 0.369], ["C", "2i", 0.1304, 0.872, 0.1738], ["C", "2i", 0.1762, 0.6948, 0.0844], ["C", "2i", 0.1825, 0.6757, 0.9114], ["C", "2i", 0.2108, 0.4854, 0.6554], ["C", "2i", 0.211, 0.5436, 0.1752], ["C", "2i", 0.2239, 0.5077, 0.8353], ["C", "2i", 0.2608, 0.3639, 0.9358], ["O", "2i", 0.0275, 0.9023, 0.3335], ["O", "2i", 0.1325, 0.6229, 0.5915], ["O", "2i", 0.201, 0.9846, 0.0864], ["O", "2i", 0.2743, 0.3331, 0.5788], ["O", "2i", 0.3518, 0.8509, 0.4703], ["O", "2i", 0.4445, 0.9351, 0.7574], ["N", "2i", 0.2533, 0.3809, 0.1033], ["H", "2i", 0.1478, 0.7902, 0.8385], ["H", "2i", 0.2021, 0.5553, 0.3124], ["H", "2i", 0.2924, 0.2313, 0.8803], ["H", "2i", 0.2794, 0.7664, 0.5071], ["H", "2i", 0.3558, 0.9411, 0.8785], ["H", "2i", 0.3782, 0.9192, 0.6766], ["H", "2i", 0.4899, 0.7836, 0.4284]], "relaxed_in": "r²SCAN+rVV10", "starting_structure": "a measured one from the Crystallography Open Database"}, "ground_state": {"method": "r²SCAN+rVV10", "program": "our DFT code", "energy_above_hull_meV_per_atom": 145, "magnetic_order": "none"}, "notes_on_the_results": {"notes": ["Charges from +3 to −1 were calculated, in a supercell of 88 atoms whose images lie 9.2 Å apart. There, at one mean-value k-point, away from Γ, VASP relaxed 13 defect structures with PBEsol, and then, with r²SCAN+rVV10, the best at each charge that the defect held. A relaxation stops, often at its first step in the second functional, once it is predicted to gain under 4 meV more in the first or 8 meV in the second, and that gain is counted. One that runs out of steps may have up to 50 meV left. The size correction (after Kumagai and Oba) uses a static permittivity of 3.7 to 5.4 by axis. Of three sites it is on the one that is lowest at a charge of +1, by 1.63 and 2.19 eV in PBEsol. Its other charges were started only there, and on another site its levels may differ. Of the seven sites that H has, only three were calculated.", "The band edges are HSE06's, by our DFT code, 4.8 eV apart. Aligned by the mean electrostatic potential, HSE06's valence-band top lies 0.67 eV below r²SCAN+rVV10's, and its conduction-band bottom 0.45 eV above r²SCAN+rVV10's, whose gap is 3.65 eV with the supercell's settings. Unless it is said below, a deep level stays put while those edges move, so its depth changes by that edge's shift.", "The defect's levels aren't settled, since at a charge of +1 a run didn't finish or didn't settle.", "The study goes on without counting those runs of the defect, so none of the numbers below is settled. As the Fermi level rises through the gap, the defect's charge goes from +1 to −1. (+1/−1) lies 2.48 eV above the valence-band top and 2.29 eV below the conduction-band bottom. It takes more than one electron at once (negative U), and there the charge 0 lies 0.93 eV higher.", "At a charge of +1, one O atom nearby moves 1.8 Å away from the site, and then has 1 H at 1.28 Å and 1 N at 1.35 Å, and 4 atoms have between them formed 1 H–O bond of 1.16 Å and 1 N–O bond of 1.35 Å. At a charge of −1, one H atom nearby moves 1.6 Å, to lie between two empty sites, and then has 1 O at 1.03 Å, while one other H atom moves 1.1 Å towards the site.", "Formation energy, not settled: 2.06 eV with the Fermi level in mid-gap (−0.32 eV at the valence-band top and −0.13 eV at the conduction-band bottom), with a chemical potential, counted from the element at 0 K, of −0.41 eV for H, in equilibrium with elemental C, solid H₂O from the Materials Project, solid (NH₄)₂CO₃·H₂O from OQMD and solid (NH₄)₄(CO₃)(HCO₃)₂·H₂O from the Materials Project. By these energies the crystal can't form from H₂, N₂ and O₂ at 1000 K and 1 bar (−0.71 eV for H, −1.03 eV for N and −1.10 eV for O), so, of the growths that its competing phases allow, the one that needs the least of those gases is taken, whether or not it is the best. Under the conditions that favour it least, it costs 0.08 eV more. Where the energy is below zero, the defect would form until it had moved the Fermi level. These energies put the crystal 145 meV per atom above its competing phases of other formulas, so it is taken as level with them, which narrows the chemical potentials' range or fixes them.", "At a charge of +1 at least one starting structure didn't settle, or rearranged the whole cell, and is left out."], "on_the_method": {"known_error": "This sort of defect wasn't checked systematically, but donors' levels deeper than 0.1 eV were 0.4 eV from measured ones on average, and anion vacancies' 0.6 eV; formation energies were 0.5 eV off for Schottky and Frenkel pairs, nearly all in halides, and a like calculation of neutral oxygen vacancies was 0.8 eV off."}}, "run_times": {"this_property": ["Our DFT code, r²SCAN single point, 2 runs (44 atoms): 8 s (3×3×3 k-mesh) and 19 s (96 k-points) on 16 vCPUs (AMD EPYC).", "Our DFT code, r²SCAN single point with band energies, 3 runs (44 atoms, 3×3×3 k-mesh): from 11 s (bands at 15 k-points) to 22 s (bands at 124 k-points) on 16 vCPUs (AMD EPYC), summing to 50 s.", "Our DFT code, HSE06 single point with band energies (44 atoms, 12 k-points, bands at 5 k-points): 4.3 min on 16 vCPUs (Intel Xeon).", "Our DFT code, r²SCAN single point with band energies (44 atoms, 48 k-points, bands at 4 k-points): 18 s on 16 vCPUs (Intel Xeon).", "Our DFT code, r²SCAN DFPT Γ-point phonons, permittivity and Born charges with their ground state (44 atoms, 3×3×3 k-mesh, further k-points of its own for the field's response): 2.6 min on 16 vCPUs (Intel Xeon).", "pydefect, finite-size charge corrections, 16 runs: 2 to 3 s each on 4 vCPUs, summing to 36 s.", "Its runs, timed or not, include those on the perfect crystal, and any on an element, but not those behind its hull of competing phases."]}}